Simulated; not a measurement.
{"formula": "MnZrSe3", "space_group": "P2_1/m", "property": "phonon spectrum", "method": {"name": "harmonic phonons by finite displacements in r²SCAN+rVV10", "program": "The DFT code for the forces and phonopy 4.13 for the interpolation, with our own scripts for the force constants and sums", "known_error": "In our tests of r²SCAN on magnetic insulators, mostly with a U, the highest optical frequency at Γ, without any longitudinal shift, was typically 1% from the measured one and at worst 35% (17 crystals), and the entropy, which lacks the spins' part, up to 22% too low (4)."}, "notes": ["The force constants are from frozen waves at 8 distinct wavevectors, on a superlattice that is at least 7 Å across.", "The LO–TO splitting is from Born charges and ε∞ found by perturbation theory with PBEsol+U, on the crystal as relaxed in PBEsol+U, with a U of 3.9 eV on Mn, so the longitudinal modes and the highest frequency are less sure than the rest.", "On a superlattice under 10 Å across the displacements may be off by 5% or more, since it has few of the long waves on which they rest.", "The sums over the modes are given whether or not the crystal survives to each temperature, and leave out anharmonicity, thermal expansion and the spins' part.", "An instability between the calculated wavevectors could be missed, as could a weak one to a uniform strain.", "The Debye temperature is that of a Debye spectrum with the same mean frequency, and can lie far from the usual one, which rests on the sound waves.", "The dispersion's lines are in the reciprocal axes of the conventional cell, and run from Γ up to the wave that doubles the primitive cell. A point with * is interpolated, which is least sure for the lowest branches, and can make a real mode imaginary. At ζ = 0 the longitudinal modes have their shift for that direction. On a superlattice under 10 Å across, a low mode with * can be off by half or more, as one was in our test of HfVGe.", "Wavevectors q are in the reciprocal axes of the conventional cell.", "The remaining notes are on the crystal's structure and ground state.", "A non-collinear magnetic order, of which none was calculated, may be lower.", "Without a U, the gap in r²SCAN+rVV10 of a compound with moments on an open d shell can be several times too narrow.", "r²SCAN+rVV10 can choose the wrong magnetic order, or give one to a crystal that really has none."], "caution": "The crystal's structure or ground state is in some doubt; see the notes after the results.", "values": {"has_imaginary_modes": false, "highest_frequency_cm-1": 260, "optical_frequencies_at_gamma_cm-1": [50, 58, 58, 78, 80, 90, 104, 110, 114, 115, 127, 128, 147, 151, 153, 153, 161, 174, 175, 179, 187, 195, 201, 212, 223, 242, 260], "frequencies_at_zone_boundary_cm-1": {"q = (1/2, 0, 0)": [29, 44, 47, 64, 64, 70, 72, 77, 78, 98, 107, 114, 123, 128, 146, 147, 149, 153, 161, 162, 170, 173, 174, 191, 202, 208, 216, 238, 248, 250], "q = (0, 0, 1/2)": [33, 36, 38, 41, 62, 72, 72, 79, 95, 96, 105, 113, 114, 122, 136, 149, 150, 153, 166, 171, 173, 175, 186, 187, 196, 205, 233, 233, 254, 256], "q = (1/2, 0, 1/2)": [34, 35, 52, 56, 60, 73, 74, 81, 84, 106, 107, 113, 113, 132, 139, 150, 152, 152, 154, 167, 172, 174, 174, 189, 200, 203, 209, 223, 251, 256], "q = (0, 1/2, 0)": [68, 68, 74, 74, 91, 91, 104, 104, 106, 106, 128, 128, 141, 141, 154, 154, 161, 161, 171, 171, 178, 178, 188, 188, 200, 200, 208, 208, 238, 238], "q = (1/2, 1/2, 1/2)": [68, 68, 71, 71, 82, 82, 98, 98, 111, 111, 132, 132, 137, 137, 140, 140, 165, 165, 174, 174, 178, 178, 187, 187, 203, 203, 211, 211, 240, 240], "q = (0, 1/2, 1/2)": [68, 68, 72, 72, 92, 92, 105, 105, 109, 109, 125, 125, 140, 140, 146, 146, 167, 167, 172, 172, 180, 180, 185, 185, 196, 196, 210, 210, 239, 239], "q = (1/2, 1/2, 0)": [69, 69, 72, 72, 82, 82, 98, 98, 116, 116, 129, 129, 133, 133, 151, 151, 161, 161, 174, 174, 176, 176, 182, 182, 197, 197, 211, 211, 244, 244]}, "dispersion_cm-1": {"(ζ, 0, 0)": {"ζ = 0": [0, 0, 0, 50, 58, 59, 78, 81, 90, 104, 110, 115, 115, 128, 136, 147, 152, 153, 153, 161, 174, 175, 187, 188, 195, 212, 214, 233, 259, 260], "ζ = 1/4*": [19, 29, 45, 48, 61, 61, 78, 78, 89, 100, 105, 115, 117, 132, 140, 148, 150, 153, 157, 162, 174, 174, 175, 193, 197, 208, 224, 229, 254, 256], "ζ = 1/2": [29, 44, 47, 64, 64, 70, 72, 77, 78, 98, 107, 114, 123, 128, 146, 147, 149, 153, 161, 162, 170, 173, 174, 191, 202, 208, 216, 238, 248, 250]}, "(0, ζ, 0)": {"ζ = 0": [0, 0, 0, 50, 58, 59, 78, 80, 90, 110, 114, 115, 127, 128, 135, 151, 153, 153, 161, 172, 174, 179, 187, 195, 201, 212, 223, 223, 242, 260], "ζ = 1/4*": [39, 47, 61, 71, 82, 90, 93, 105, 111, 111, 118, 123, 134, 138, 141, 144, 150, 164, 164, 177, 179, 185, 187, 189, 198, 204, 215, 222, 223, 244], "ζ = 1/2": [68, 68, 74, 74, 91, 91, 104, 104, 106, 106, 128, 128, 141, 141, 154, 154, 161, 161, 171, 171, 178, 178, 188, 188, 200, 200, 208, 208, 238, 238]}, "(0, 0, ζ)": {"ζ = 0": [0, 0, 0, 50, 58, 59, 78, 84, 90, 104, 110, 115, 116, 128, 139, 147, 153, 153, 161, 174, 175, 176, 181, 187, 195, 212, 221, 238, 242, 260], "ζ = 1/4*": [20, 21, 39, 47, 52, 60, 75, 89, 90, 105, 107, 112, 115, 124, 136, 148, 152, 153, 163, 174, 174, 175, 184, 188, 194, 207, 227, 237, 246, 259], "ζ = 1/2": [33, 36, 38, 41, 62, 72, 72, 79, 95, 96, 105, 113, 114, 122, 136, 149, 150, 153, 166, 171, 173, 175, 186, 187, 196, 205, 233, 233, 254, 256]}}, "density_of_states": {"bin_width_cm-1": 20, "percent_of_modes": [0, 2, 5, 11, 9, 11, 11, 9, 15, 11, 8, 4, 4]}, "mean_frequency_cm-1": 143, "mean_frequency_by_element_cm-1": {"Mn": 138, "Zr": 147, "Se": 143}, "debye_temperature_of_the_mean_frequency_K": 274, "widest_gap_cm-1": 0, "zero_point_energy_meV_per_atom": 26.5, "vibrational_free_energy_meV_per_atom": {"50 K": 26, "100 K": 21, "200 K": -1, "298 K": -34, "600 K": -180, "1000 K": -433}, "vibrational_entropy_J_per_K_mol_atoms": {"50 K": 4.5, "100 K": 13.7, "200 K": 27.9, "298 K": 37.2, "600 K": 54.2, "1000 K": 66.9}, "isochoric_heat_capacity_J_per_K_mol_atoms": {"50 K": 8.8, "100 K": 17.5, "200 K": 22.6, "298 K": 23.9, "600 K": 24.7, "1000 K": 24.8}, "isochoric_specific_heat_at_298_K_J_per_g_K": 0.311, "mean_on_site_force_constant_N_per_m": {"Mn": 71, "Zr": 141, "Se": 107}, "rms_displacement_along_one_axis_at_298_K_Å": {"Mn": 0.12, "Zr": 0.099, "Se": 0.097}, "rms_displacement_along_one_axis_at_0_K_Å": {"Mn": 0.052, "Zr": 0.041, "Se": 0.043}, "rms_displacement_by_axis_at_298_K_Å": {"Mn": {"a": 0.115, "b": 0.127, "c": 0.116}, "Zr": {"a": 0.11, "b": 0.091, "c": 0.096}, "Se": {"a": 0.095, "b": 0.096, "c": 0.098}}}, "structure": {"cell": {"a": 6.672, "b": 3.812, "c": 9.355, "beta": 101.24}, "sites": [["Mn", "2e", 0.2052, 0.25, 0.4767], ["Zr", "2e", 0.358, 0.25, 0.8348], ["Se", "2e", -0.0184, 0.25, 0.6782], ["Se", "2e", 0.5347, 0.25, 0.3462], ["Se", "2e", 0.7429, 0.25, -0.007]], "relaxed_in": "r²SCAN+rVV10", "starting_structure": "a calculated one from the Alexandria database"}, "ground_state": {"method": "r²SCAN+rVV10", "program": "dft", "energy_above_hull_meV_per_atom": 39, "magnetic_order": "antiferromagnetic"}, "notes_on_the_results": {"notes": ["The optical frequencies at Γ are without the shift of the longitudinal modes, which takes none above the highest.", "The zone's boundary is listed only where a wave doubles the cell. The softest mode there has 57% of its kinetic energy on Se and 40% on Zr, and moves the atoms mostly along b. Zr moves furthest.", "The spectrum has no gap wider than 6 cm⁻¹.", "The forces are those of its calculated antiferromagnetic order at 0 K.", "The remaining notes are on the crystal's structure and ground state.", "The crystal's relaxation moved far from the starting structure."]}, "run_times": {"this_property": ["r²SCAN+rVV10 single point, 83 runs (spin-polarised): from 29 s (10 atoms, 240 k-points) to 3.5 min (20 atoms, 120 k-points) on 16 vCPUs, summing to 2.0 h.", "PBEsol+U single point, 6 runs (10 atoms, spin-polarised): from 6 s (24 k-points, light settings) to 38 s (192 k-points) on 4 vCPUs (AMD EPYC), summing to 1.8 min.", "PBEsol+U search for the lowest filling of the orbitals, 2 runs (10 atoms, 12 k-points, spin-polarised, light settings): 6 to 10 s each on 4 vCPUs (AMD EPYC).", "PBEsol+U relaxation (10 atoms, 80 k-points, spin-polarised, 6 steps): 39 s on 16 vCPUs (Intel Xeon).", "PBEsol+U single point with band energies, 2 runs (10 atoms, 168 k-points, spin-polarised): 16 s (bands at 29 k-points) and 37 s (bands at 181 k-points) on 16 vCPUs (AMD EPYC).", "PBEsol+U single point with band energies (10 atoms, 168 k-points, bands at 11 k-points, spin-polarised): 31 s on 4 vCPUs (AMD EPYC).", "PBEsol+U DFPT permittivity and Born charges with their ground state (10 atoms, 168 k-points, 648-point k-mesh for the density and further k-points of its own for the field's response, spin-polarised): 3.0 min on 32 vCPUs (AMD EPYC).", "phonopy, phonon spectrum and thermal properties from given force constants (10 atoms): 2 s on 4 vCPUs (AMD EPYC).", "phonopy, phonon density of states from given force constants (10 atoms): 2 s on 4 vCPUs (AMD EPYC).", "phonopy, phonon dispersion from given force constants (10 atoms): 2 s on 4 vCPUs (AMD EPYC).", "Together these used 34 vCPU-hours."]}}